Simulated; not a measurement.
{"formula": "Zr2Cr30P19", "space_group": "P-6", "property": "magnetic moments under pressure", "method": {"name": "r²SCAN, from cells of slightly less and more volume with the shape and atoms relaxed, at 0 K", "program": "dft", "known_error": "In our tests of r²SCAN on three strongly magnetic metals, the net moment's fall with pressure was within 12% of the measured one in two of them, but three times too small in YFe₂, and in 29 crystals whose d ln m/d ln V was 1 or more, another meta-GGA found no magnetic order in half, and typically differed by a factor of two in the rest."}, "notes": ["r²SCAN can give V, Cr or Mn moments that are too large, or that the real metal lacks, and may then make it far too soft. In one test, on ten metals in which a third or more of the atoms were of those elements and had at least 1 μB, three bulk moduli were 24 to 43% below the measured ones, and the rest within 18%.", "The remaining notes are on the crystal's structure and ground state.", "r²SCAN puts the magnetic metals Cr, Fe and Co too low in energy beside many of their compounds, so one that has been made can seem unstable, most of all where that element is among its competing phases.", "r²SCAN can give a metal moments that are too large, or that the real one lacks, and can choose the wrong order.", "r²SCAN's large moments on Cr made several metals' volumes over 5% too large in our tests."], "caution": "The crystal's structure or ground state is in some doubt; see the notes after the results.", "values": {"log_moment_slope_with_log_volume": 2.33, "hydrostatic_bulk_modulus_GPa": 109}, "structure": {"cell": {"a": 14.727, "c": 3.489}, "sites": [["Zr", "1a", 0, 0, 0], ["Zr", "1d", "1/3", "2/3", 0.5], ["Cr", "3j", 0.077, 0.2653, 0], ["Cr", "3j", 0.1742, 0.4878, 0], ["Cr", "3j", 0.2703, 0.1315, 0], ["Cr", "3j", 0.4027, 0.0478, 0], ["Cr", "3j", 0.4848, 0.265, 0], ["Cr", "3k", 0.022, 0.8453, 0.5], ["Cr", "3k", 0.0625, 0.5375, 0.5], ["Cr", "3k", 0.1495, 0.7489, 0.5], ["Cr", "3k", 0.3765, 0.3128, 0.5], ["Cr", "3k", 0.576, 0.1906, 0.5], ["P", "1e", "2/3", "1/3", 0], ["P", "3j", 0.0349, 0.7506, 0], ["P", "3j", 0.1799, 0.6502, 0], ["P", "3j", 0.4931, 0.4285, 0], ["P", "3k", 0.0756, 0.3791, 0.5], ["P", "3k", 0.1534, 0.0183, 0.5], ["P", "3k", 0.3923, 0.154, 0.5]], "relaxed_in": "r²SCAN", "starting_structure": "a calculated one from the Materials Project"}, "ground_state": {"method": "r²SCAN", "program": "dft", "energy_above_hull_meV_per_atom": 36, "magnetic_order": "antiferromagnetic"}, "notes_on_the_results": {"notes": ["With 2% less and more volume (steps of 0.02 in ln V), and the shape and atoms relaxed, in the same magnetic order, the pressure changes by +2.16 and −2.20 GPa, which is a bulk modulus of 109 GPa. Each 1% of volume changes a by 0.37% and c by 0.26%.", "The integral of the spin density's size, which is 1.40 μB per atom, changes by −5.09% when squeezed and by +4.22% when stretched, so d ln m/d ln V is 2.33.", "The remaining notes are on the crystal's structure and ground state.", "A non-collinear magnetic order, of which none was calculated, is likely to be lower.", "In its magnetic order, a distortion shifts atoms by up to 0.07 Å, which is averaged out in the structure that is given."]}, "run_times": {"this_property": ["r²SCAN relaxation in a fixed cell, 9 runs (102 atoms, 72 k-points, spin-polarised): from 9.3 min (4 steps) to 2.0 h (10 steps) on 32 vCPUs, summing to 7.1 h."]}}